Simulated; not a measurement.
{"material": "amorphous SiO₂/largely crystalline HfO₂ with an oxide layer of 75% Al and 25% Ce", "family": "dipole layers between amorphous silica and largely crystalline hafnia", "design": {"dopant": "Al", "codopant": "Ce", "share": 25}, "added_cations_1e14_per_cm2": {"Al": 5.44, "Ce": 1.81}, "method": "Learned potentials made this structure. NEP89 quenched the two films, and PET-MAD relaxed them, and then, with every mass set to 25 u, melted the middle of the stack at 5000 K, held it at 3200 K for 4.5 ps, cooled it to 1400 K in 9 ps and then to 100 K, and relaxed it. r²SCAN at 500 eV (PAW, Γ point, dipole correction) then relaxed it for up to 12 steps, towards 0.12 eV/Å. Atoms tagged 0 stayed where the potentials put them, and those tagged 2 moved as one body. The undoped stacks' and crystalline oxides' values were calculated beforehand in the DFT code, with the same PAW files. A threshold shift is the vacuum step of a blank, which is the same stack with a layer of HfO₂, less this stack's.", "check_against_measurements": "This method missed its check: for six elements, differences between mean shifts were 0.32 V off, where 0.25 was allowed and predicting no change gives 0.44. That supports a large change's direction, and not its size. The other quantities are unchecked. Measured with Al alone, in other stacks: +40 mV for each 10¹⁴/cm² (Suarez-Segovia et al., IEEE Electron Device Letters), and +0.12 V for 0.56 nm of its oxide (Zheng et al., IEEE Transactions on Electron Devices, 2022). No measured shift was compared for Ce.", "limits": "There is no silicon channel, gate metal or fixed charge, and the layer was put at the interface by hand. The potentials have no explicit long-range electrostatics. PET-MAD's energies favour large dipoles more than r²SCAN's do, so it probably exaggerates differences between layers. The slab's free faces can set its gap. The melt's height is fixed by an assumed volume for each oxide, which the added thickness mostly repeats.", "note": "This is one small glass. Its step scatters from glass to glass by 0.6 to 1.2 V, depending on the layer, so only the mean of many is a prediction. A state's shares are as the DFT code divides it among the atoms, and another division would give other shares.", "zero_of_the_shifts": "The blank only adds HfO₂ to HfO₂, which should shift nothing, yet its vacuum step lies 0.26 ± 0.05 V from that of the stack with no layer, for an unknown cause. So the zero of these shifts is unsure by about that much, and those from the blank were mostly more negative than the measured ones. This layer's mean shift is negative from the blank and positive from the stack with no layer, so the calculation doesn't show which way it moves a threshold.", "threshold_shift_of_all_cells_V": {"mean": -0.021, "standard_error": 0.073, "cells": 122, "mean_from_the_stack_with_no_layer": 0.248}, "r2SCAN": {"vacuum_step_hafnia_less_silica_eV": -0.986, "slab_gap_eV": 1.57, "highest_filled_state_shares": {"O": 0.95, "Si": 0.0, "Hf": 0.02, "Al": 0.02, "Ce": 0.01}, "lowest_empty_state_shares": {"O": 0.03, "Si": 0.0, "Hf": 0.0, "Al": 0.0, "Ce": 0.97}, "threshold_shift_V": -0.068, "largest_force_left_eV_per_angstrom": 0.104, "dopants": {"Al": {"effective_coordination_number": 4.29, "oxygen_bond_angstrom": 1.807, "share_of_its_oxygens_on_Si": 0.14, "share_of_its_oxygens_on_Hf": 0.62}, "Ce": {"effective_coordination_number": 4.28, "oxygen_bond_angstrom": 2.173, "share_of_its_oxygens_on_Si": 0.2, "share_of_its_oxygens_on_Hf": 0.4}}, "Si_O_Si_bridges": 45, "oxygens_on_one_Si": 6, "O_O_bonds": 0}, "structure_from_the_learned_potentials": {"cell_angstrom": [10.5, 10.5, 29.0], "elements": "O Si O O O Si Si Si Si O O Si O O Si O O Si O O O Si O O O O O Si Si Si O O O O O Si O Si O Si O O O Si Si O O O Si Si O O Si O Si O O O O O O Si O O Si O O O O O O Si Hf O O Hf O Hf O Hf O O Hf O Hf O O O O O Hf Hf Hf O O Hf O O O Hf O Hf O Hf O O O O Hf Hf Hf Hf O Hf O O O Hf O O O O O Hf O Hf O O O O Hf O O O O Hf O O O O O Hf O O O O Al O O O O Ce Al Al Al O O Al O Ce Al O O O O", "tags": "000101101000011110101101111000110100010111000001100111101000011001010111222211211122221111112221221122221111221112222112212122111112211121222211111111111111111111111", "positions_angstrom": [[9.705, 2.914, 5.396], [5.353, 4.503, 6.806], [2.316, 9.972, 5.92], [6.389, 3.952, 10.921], [0.91, 6.389, 7.736], [9.219, 5.974, 12.145], [6.902, 9.845, 10.959], [0.956, 6.766, 6.137], [1.522, 7.187, 11.733], [6.154, 0.969, 8.002], [7.594, 1.298, 5.834], [10.492, 2.656, 8.546], [0.578, 3.699, 7.45], [7.636, 8.758, 10.022], [4.142, 1.888, 11.507], [1.451, 7.254, 10.11], [2.354, 9.954, 10.08], [9.18, 1.547, 6.172], [5.551, 10.139, 10.156], [6.654, 5.392, 6.427], [1.135, 3.845, 11.855], [2.898, 9.643, 11.572], [1.204, 1.643, 8.924], [1.088, 0.987, 17.96], [7.895, 0.609, 11.091], [5.453, 1.948, 12.408], [9.179, 4.355, 12.05], [7.882, 5.614, 7.432], [3.874, 9.891, 6.457], [2.011, 6.292, 8.922], [0.201, 6.576, 12.4], [6.28, 6.374, 10.014], [5.508, 2.968, 6.289], [2.726, 6.01, 11.974], [10.183, 0.298, 5.823], [0.75, 9.684, 6.386], [4.953, 0.424, 5.754], [7.687, 7.21, 9.695], [9.308, 1.839, 7.771], [2.457, 4.512, 11.252], [10.344, 10.386, 10.442], [3.555, 3.417, 11.573], [0.666, 5.363, 5.314], [6.073, 1.426, 6.436], [3.725, 6.947, 6.619], [9.153, 5.271, 6.588], [5.13, 4.514, 8.428], [2.271, 4.858, 9.66], [10.189, 3.269, 11.49], [10.303, 4.247, 6.129], [4.221, 5.457, 6.162], [9.937, 3.27, 9.899], [1.052, 0.055, 9.358], [9.245, 9.833, 12.893], [6.316, 4.727, 9.562], [3.804, 10.355, 8.021], [7.332, 0.424, 14.4], [2.442, 7.147, 5.683], [4.506, 8.368, 6.382], [0.769, 9.697, 8.019], [0.193, 8.203, 5.92], [9.412, 0.392, 11.663], [9.979, 1.823, 12.17], [7.91, 7.113, 8.083], [4.909, 0.551, 8.971], [1.764, 8.685, 12.315], [7.689, 4.542, 8.654], [4.268, 1.73, 9.868], [3.37, 6.848, 8.216], [6.776, 9.127, 12.467], [8.773, 6.568, 10.699], [7.844, 9.56, 13.745], [0.905, 6.62, 23.248], [0.896, 2.618, 21.68], [0.904, 5.144, 21.864], [4.403, 1.366, 23.26], [2.648, 1.208, 19.89], [2.69, 10.17, 18.478], [2.654, 5.47, 23.68], [0.927, 2.406, 19.573], [4.82, 7.13, 14.397], [4.394, 0.736, 18.08], [6.152, 4.03, 22.154], [6.154, 0.218, 23.686], [0.901, 1.363, 23.26], [7.9, 10.397, 21.866], [6.166, 1.242, 19.753], [9.607, 3.479, 15.318], [2.638, 6.544, 19.716], [8.341, 3.217, 17.796], [7.719, 7.077, 16.373], [4.391, 2.253, 19.554], [7.903, 6.619, 23.25], [4.399, 7.867, 21.672], [0.903, 10.398, 21.858], [9.535, 4.99, 18.119], [2.651, 2.66, 23.634], [7.898, 2.62, 21.674], [9.743, 0.779, 16.272], [6.081, 10.1, 18.438], [6.155, 7.909, 23.628], [7.902, 1.368, 23.258], [4.404, 10.394, 21.871], [2.653, 4.028, 22.158], [9.711, 1.208, 19.637], [2.669, 9.014, 20.059], [2.53, 3.837, 20.002], [3.796, 4.716, 15.879], [6.152, 9.281, 22.156], [9.652, 9.284, 22.144], [0.543, 2.326, 16.201], [2.71, 5.018, 18.316], [7.607, 8.418, 17.988], [4.403, 6.614, 23.255], [2.646, 7.912, 23.625], [9.645, 2.664, 23.636], [7.898, 7.869, 21.665], [0.766, 7.526, 19.487], [7.573, 5.662, 17.974], [9.654, 5.475, 23.678], [4.402, 5.143, 21.865], [7.445, 3.444, 13.937], [9.653, 7.915, 23.615], [4.462, 7.524, 19.618], [4.399, 2.616, 21.675], [2.651, 9.28, 22.15], [6.094, 9.096, 20.089], [9.685, 3.779, 19.969], [0.796, 3.554, 17.825], [5.572, 2.369, 15.974], [9.779, 10.333, 18.143], [9.654, 0.22, 23.676], [6.153, 5.468, 23.678], [0.912, 8.96, 18.046], [3.775, 3.243, 17.945], [7.943, 2.279, 19.49], [2.648, 0.218, 23.679], [7.791, 0.613, 17.972], [7.902, 5.147, 21.863], [0.905, 7.869, 21.661], [6.15, 2.661, 23.629], [9.651, 4.032, 22.159], [6.372, 6.696, 19.974], [9.503, 9.003, 19.909], [5.268, 4.876, 13.262], [7.882, 8.447, 14.9], [6.235, 3.497, 12.638], [0.909, 6.017, 18.056], [3.221, 0.647, 12.117], [9.416, 6.556, 19.495], [6.163, 3.771, 19.87], [7.594, 2.016, 15.742], [3.914, 2.968, 16.179], [8.396, 4.815, 14.701], [7.967, 7.706, 19.76], [6.755, 5.528, 15.512], [2.399, 2.226, 15.639], [6.213, 5.285, 18.961], [8.288, 6.142, 13.432], [5.225, 7.002, 12.464], [5.069, 5.433, 14.958], [4.128, 8.59, 11.624], [4.371, 8.78, 18.05], [9.277, 5.934, 16.131], [4.616, 5.807, 18.391]]}, "structure_after_r2SCAN": {"cell_angstrom": [10.5, 10.5, 29.0], "elements": "O Si O O O Si Si Si Si O O Si O O Si O O Si O O O Si O O O O O Si Si Si O O O O O Si O Si O Si O O O Si Si O O O Si Si O O Si O Si O O O O O O Si O O Si O O O O O O Si Hf O O Hf O Hf O Hf O O Hf O Hf O O O O O Hf Hf Hf O O Hf O O O Hf O Hf O Hf O O O O Hf Hf Hf Hf O Hf O O O Hf O O O O O Hf O Hf O O O O Hf O O O O Hf O O O O O Hf O O O O Al O O O O Ce Al Al Al O O Al O Ce Al O O O O", "tags": "000101101000011110101101111000110100010111000001100111101000011001010111222211211122221111112221221122221111221112222112212122111112211121222211111111111111111111111", "positions_angstrom": [[9.705, 2.914, 5.396], [5.353, 4.503, 6.806], [2.316, 9.972, 5.92], [6.312, 4.011, 10.912], [0.91, 6.389, 7.736], [9.158, 6.048, 12.086], [6.905, 9.909, 10.885], [0.956, 6.766, 6.137], [1.484, 7.183, 11.738], [6.154, 0.969, 8.002], [7.594, 1.298, 5.834], [10.492, 2.656, 8.546], [0.578, 3.699, 7.45], [7.658, 8.779, 10.028], [4.086, 1.874, 11.5], [1.43, 7.25, 10.109], [2.325, 9.948, 10.067], [9.18, 1.547, 6.172], [5.536, 10.109, 10.111], [6.654, 5.392, 6.427], [1.059, 3.902, 11.852], [2.883, 9.613, 11.542], [1.204, 1.643, 8.924], [0.651, 1.329, 17.801], [7.876, 0.686, 10.977], [5.384, 2.009, 12.404], [9.106, 4.431, 12.04], [7.882, 5.614, 7.432], [3.874, 9.891, 6.457], [2.011, 6.292, 8.922], [0.125, 6.646, 12.413], [6.294, 6.41, 9.988], [5.508, 2.968, 6.289], [2.646, 6.0, 11.984], [10.183, 0.298, 5.823], [0.75, 9.684, 6.386], [4.953, 0.424, 5.754], [7.698, 7.241, 9.671], [9.308, 1.839, 7.771], [2.402, 4.524, 11.256], [10.326, 10.429, 10.449], [3.454, 3.38, 11.563], [0.666, 5.363, 5.314], [6.073, 1.426, 6.436], [3.725, 6.947, 6.619], [9.153, 5.271, 6.588], [5.13, 4.514, 8.428], [2.266, 4.857, 9.654], [10.117, 3.344, 11.477], [10.303, 4.247, 6.129], [4.221, 5.457, 6.162], [9.913, 3.298, 9.879], [1.032, 0.062, 9.356], [9.143, 9.96, 12.883], [6.311, 4.757, 9.545], [3.804, 10.355, 8.021], [7.154, 0.644, 14.263], [2.442, 7.147, 5.683], [4.506, 8.368, 6.382], [0.769, 9.697, 8.019], [0.193, 8.203, 5.92], [9.365, 0.474, 11.627], [9.903, 1.9, 12.157], [7.91, 7.113, 8.083], [4.909, 0.551, 8.971], [1.768, 8.676, 12.316], [7.689, 4.542, 8.654], [4.258, 1.719, 9.868], [3.37, 6.848, 8.216], [6.694, 9.277, 12.398], [8.826, 6.582, 10.596], [7.699, 9.775, 13.681], [0.435, 7.004, 23.051], [0.426, 3.002, 21.483], [0.435, 5.527, 21.667], [3.933, 1.75, 23.064], [2.206, 1.553, 19.714], [2.248, 10.522, 18.284], [2.184, 5.853, 23.483], [0.5, 2.746, 19.405], [4.529, 7.334, 14.212], [3.942, 1.092, 17.898], [5.682, 4.413, 21.957], [5.685, 0.601, 23.49], [0.431, 1.746, 23.063], [7.431, 10.78, 21.669], [5.734, 1.59, 19.55], [9.317, 3.806, 15.211], [2.199, 6.897, 19.521], [7.938, 3.519, 17.612], [7.295, 7.335, 16.279], [3.955, 2.598, 19.382], [7.433, 7.002, 23.054], [3.929, 8.25, 21.476], [0.433, 10.782, 21.662], [9.133, 5.304, 17.975], [2.182, 3.043, 23.438], [7.428, 3.003, 21.478], [9.35, 1.098, 16.106], [5.621, 10.448, 18.241], [5.685, 8.293, 23.431], [7.432, 1.751, 23.062], [3.934, 10.778, 21.674], [2.183, 4.411, 21.962], [9.271, 1.558, 19.464], [2.213, 9.366, 19.859], [2.078, 4.197, 19.815], [3.393, 4.978, 15.68], [5.682, 9.665, 21.959], [9.182, 9.667, 21.948], [0.2, 2.617, 16.053], [2.272, 5.368, 18.133], [7.133, 8.725, 17.839], [3.933, 6.998, 23.058], [2.176, 8.296, 23.428], [9.175, 3.047, 23.44], [7.428, 8.253, 21.469], [0.337, 7.877, 19.301], [7.145, 5.942, 17.843], [9.184, 5.858, 23.481], [3.932, 5.526, 21.668], [7.195, 3.699, 13.88], [9.183, 8.298, 23.418], [4.014, 7.888, 19.424], [3.929, 2.999, 21.478], [2.181, 9.664, 21.954], [5.575, 9.477, 19.894], [9.23, 4.131, 19.786], [0.397, 3.89, 17.662], [5.196, 2.663, 15.81], [9.342, 10.672, 17.984], [9.184, 0.603, 23.479], [5.683, 5.851, 23.482], [0.463, 9.304, 17.866], [3.355, 3.593, 17.782], [7.507, 2.618, 19.317], [2.178, 0.601, 23.482], [7.364, 0.924, 17.783], [7.432, 5.53, 21.666], [0.435, 8.252, 21.465], [5.68, 3.044, 23.432], [9.181, 4.415, 21.962], [5.921, 7.058, 19.794], [9.034, 9.358, 19.717], [5.024, 5.024, 13.143], [7.628, 8.642, 14.801], [6.008, 3.626, 12.599], [0.47, 6.362, 17.882], [3.218, 0.604, 12.109], [8.981, 6.908, 19.318], [5.699, 4.127, 19.693], [7.27, 2.282, 15.622], [3.541, 3.24, 16.038], [8.101, 5.099, 14.619], [7.531, 8.038, 19.587], [6.395, 5.812, 15.321], [2.048, 2.474, 15.494], [5.754, 5.638, 18.801], [8.073, 6.321, 13.232], [5.322, 7.13, 12.422], [4.702, 5.637, 14.802], [4.107, 8.557, 11.496], [3.917, 9.124, 17.842], [8.873, 6.227, 16.007], [4.181, 6.166, 18.193]]}, "run_times": ["melt and quench of 2 cells with the learned potential PET-MAD, 64 runs (165 atoms): 2,062 to 5,563 s each on 4 vCPUs (AMD EPYC, Intel Xeon).", "r²SCAN relaxation, 128 runs (165 atoms): 349 to 7,947 s each on 16 vCPUs (AMD EPYC, Intel Xeon).", "HSE06 single point, 4 runs (165 atoms): 695 to 924 s each on 16 vCPUs (AMD EPYC)."]}